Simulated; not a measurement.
{"formula": "LiPbWF8", "space_group": "I-4", "property": "refractive index and optical absorption", "method": {"name": "r²SCAN+U by independent particles, moved to HSE06's gap, without excitons, local fields, phonons or spin–orbit coupling", "program": "dft", "known_error": "We have no test on magnets, and in our tests on 54 other crystals with direct gaps over 1.2 eV, it missed the refractive index measured below the gap by 3% on average."}, "notes": ["In a magnet one shift for all transitions is crude, and those within an ion's own shell, which colour many such crystals, are missing. With Pb, spin–orbit coupling could lower the edge by anything from almost nothing to about 1.2 eV, and no value from this spectrum is corrected for that. If p, d or f levels of Pb and W form a band edge, spin–orbit coupling mixes them, which can brighten a weak or forbidden transition, though not one that parity forbids, and can shrink the spread between polarisations.", "Spin–orbit coupling, which is left out, may change the gap and this spectrum.", "The onsets share the error of HSE06's gap. In our one test on a magnet of a 4d or 5d metal HSE06's gap was about 2 eV wider than the measured one, and in 44 magnetic insulators of 3d metals it missed by 0.7 eV on average.", "Coordinates of k are in the reciprocal axes of the conventional cell.", "The remaining notes are on the crystal's structure and ground state.", "The gap in r²SCAN+U may be too narrow, but a U on Mo or W can also open a gap in a crystal that is really a metal.", "The magnetic orders were compared without spin–orbit coupling, which is strong on W, and can change which is lowest.", "r²SCAN+U can choose the wrong magnetic order, or give one to a crystal that really has none.", "A U can give moments to a compound with one d electron that really has none, as it does the metal SrVO₃, and VO₂, whose ions really pair."], "caution": "The crystal's structure or ground state is in some doubt; see the notes after the results.", "values": {"refractive_index_at_long_wavelengths": 1.68, "electronic_permittivity": 2.84, "refractive_index_at_589_nm": 1.71, "refractive_index_at_589_nm_by_polarisation": {"across c": 1.69, "along c": 1.76}, "birefringence_at_long_wavelengths": 0.066, "birefringence_at_589_nm": 0.07, "abbe_number": 36, "onset_of_direct_absorption_at_1_per_μm_eV": 4.32, "onset_above_band_gap_eV": 1.2, "onset_of_direct_absorption_at_10_per_μm_eV": 5.58, "direct_absorption_at_589_nm_per_μm": 0, "efficiency_of_an_ideal_solar_cell_0.5_μm_thick_by_direct_absorption_percent": 0.6}, "structure": {"cell": {"a": 5.104, "c": 11.41}, "sites": [["Li", "2a", 0, 0, 0], ["Pb", "2c", 0, 0.5, 0.25], ["W", "2b", 0, 0, 0.5], ["F", "8g", 0.132, 0.1955, 0.6375], ["F", "8g", 0.1906, 0.7124, 0.0607]], "relaxed_in": "r²SCAN+U (U = 3 eV on W)", "starting_structure": "a calculated one, made by putting other elements into a structure from the Materials Project or the Crystallography Open Database and relaxing it with the learned potential PET-OMat"}, "ground_state": {"method": "r²SCAN+U", "program": "dft", "energy_above_hull_meV_per_atom": 21, "magnetic_order": "ferromagnetic", "kind_of_order_is_decided_in_this_method": false}, "notes_on_the_results": {"notes": ["Every transition is moved up by 0.07 eV, which makes the least direct gap 3.26 eV, as in HSE06. The band gap in HSE06 is 3.12 eV, and without phonons nothing is absorbed between the two.", "The transition across r²SCAN+U's least direct gap, at the zone-boundary point k = (0.5, 0.5, 0.5), is weak: its Kane energy 2|p|²/m is 0.02 eV, as a mean over polarisations (0.00 across c and 0.05 along c). No transition at that point up to 3.0 eV higher has a mean Kane energy of 1 eV.", "Direct absorption that is under 1 per μm, but can still matter in a thick piece, begins at the least direct gap of 3.26 eV.", "Some polarisation reaches 1 per μm at 3.46 eV, and each has done so by 4.31 eV. But they don't all reach it at once until 5.09 eV. By axis, it is first reached at 4.30 eV across c and 3.46 eV along c.", "Up to 10 eV, the mean ε₂, smoothed by 0.1 eV, has 5 peaks, of which the lowest in energy and the most prominent are 0.85 at 5.7 eV, 1.8 at 6.5 eV, 4.7 at 8.8 eV and 4.4 at 9.7 eV.", "Sunlight (AM1.5G) offers 1.3 mA/cm² above the band gap of 3.12 eV, of which a film 500 nm thick on a mirror, with no reflection at its front, absorbs 0.2 by direct transitions. With only the radiative loss of a perfect absorber with that gap, a film's efficiency would be 0.6%.", "The remaining notes are on the crystal's structure and ground state.", "The magnetic order is undecided, since the lowest states are too close to rank with confidence.", "The gap depends on the order: in r²SCAN+U and on the same k-points, another state, with opposed spins and no net moment, has a gap that is 0.17 eV wider."]}, "run_times": {"this_property": ["HSE06 single point, 2 runs (11 atoms, 4×4×4 k-mesh, spin-polarised): 39 to 67 s each on 16 vCPUs.", "PBEsol+U single point, 2 runs (11 atoms, 16 k-points, spin-polarised): 5 to 6 s each on 4 vCPUs.", "PBEsol+U search for the lowest filling of the orbitals (11 atoms, 16 k-points, spin-polarised, light settings): 6 s on 4 vCPUs (Intel Xeon 6975P-C).", "r²SCAN+U single point with independent-particle optics (11 atoms, 256 k-points, 82 bands, k·p interpolation between the k-points, spin-polarised): 2.0 min on 4 vCPUs (Intel Xeon).", "r²SCAN+U single point with independent-particle optics (11 atoms, 256 k-points, 1 k-point for the optics, 23 empty bands, spin-polarised): 91 s on 4 vCPUs (Intel Xeon).", "Together these used 43 vCPU-minutes."]}}